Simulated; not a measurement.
{"material": "amorphous AlScO₃ on GaAs", "family": "amorphous insulators on silicon, germanium and other cubic channels", "design": {"channel": "GaAs", "host": "Al", "guest": "Sc", "share": 0.5, "nitrogen": 0}, "what": "one cell of amorphous AlScO₃", "formula": "Al23Sc23O69", "method": "Quenched from the melt with the learned potential PET-MAD, which also gave the vibrations, and relaxed with its cell in r²SCAN (our DFT code). The gap with vibrations is from one snapshot, so its difference from the gap at rest is noisy. A gap is at Γ. It passes over one filled level for every 20 anions, and up to as many empty ones that are spread over fewer than ten atoms. Our DFT code is version 0.2.0, and VASP is version 6.6.1, in our patched build r10. PET-MAD gives forces in two ways, as the gradient of its energy and by a quicker direct prediction, which needn't agree with it. This cell was quenched with the gradient, and the glasses in the method's own check against measurements with the direct forces. The optical permittivity is from r²SCAN in VASP.", "check_against_measurements": {"summary": "This method failed its check, against internal photoemission from one group on 12 channels and photoemission from seven groups on silicon. Between channels, a change in the insulator's conduction edge over the channel's valence edge was 0.68 eV off (root mean square), where 0.5 was allowed and predicting no change gives 0.70. A change of insulator was 0.69 eV off for electrons, against 0.64, and 0.87 for holes, against 0.92. Without silica, both were about twice as far off as predicting no change. Against internal photoemission, the conduction edges of insulators other than silica lay 0.5 eV too low on silicon, on average, and 0.5 eV too high on germanium. Barriers for holes were 0.7 eV too high on average, and Al₂O₃'s and HfO₂'s on silicon 0.9 to 2.3 eV too high. Nine of the alloy channels weren't compared, SiGe among them. The channel's gap, which the barrier for electrons subtracts, is unchecked, as are the density, the permittivity and the bonds.", "properties": {}}, "caveats": ["By our own rule, a cell is partly crystallised if its cations' strongest Bragg peak is over half a perfect crystal's. Glassy ones have 0.15 to 0.4 of it, and some lie between.", "The hybrid's gaps of these glasses can miss those of real films by about 2 eV either way. Silica's is 9.9 eV against a measured 8.9 (Afanas'ev and Stesmans, 2000)."], "quench_ps": 14.7, "partly_crystallised": false, "density_g_cm3": 3.397, "optical_permittivity_zz": 3.424, "gap_ev": {"r2scan": 4.402, "hse06": 5.593, "dielectric_dependent_pbe0": 6.766, "dielectric_dependent_pbe0_with_vibrations": 6.627}, "cations": {"Al": {"anions_around": 4.522, "median_bond_angstrom": 1.8}, "Sc": {"anions_around": 5.913, "median_bond_angstrom": 2.104}}, "largest_force_left_ev_angstrom": 0.031, "structure_from_learned_potential": {"lattice_angstrom": [[11.04, 0.0, 0.0], [0.0, 11.04, 0.0], [0.0, 0.0, 11.04]], "sites_fractional": [["Al", 0.7665, 0.8476, 0.3342], ["O", 0.3335, 0.2501, 0.6454], ["O", 0.7559, 0.263, 0.4049], ["O", 0.2706, 0.3988, 0.4624], ["O", 0.0559, 0.96, 0.4981], ["O", 0.4664, 0.751, 0.5712], ["Al", 0.194, 0.474, 0.1095], ["Al", 0.2624, 0.1994, 0.044], ["O", 0.552, 0.2308, 0.5178], ["Sc", 0.7764, 0.8972, 0.9992], ["O", 0.3109, 0.3595, 0.1105], ["O", 0.2494, 0.6227, 0.6007], ["Sc", 0.9835, 0.5768, 0.9578], ["Sc", 0.2957, 0.7958, 0.1835], ["Sc", 0.1588, 0.8771, 0.9551], ["O", 0.1373, 0.3997, 0.6836], ["O", 0.8087, 0.6517, 0.1882], ["Sc", 0.7901, 0.503, 0.7612], ["O", 0.6579, 0.1741, 0.1803], ["O", 0.1428, 0.1055, 0.6568], ["Al", 0.743, 0.2848, 0.0875], ["Al", 0.1976, 0.288, 0.5602], ["O", 0.9056, 0.9964, 0.0859], ["O", 0.7509, 0.0032, 0.3794], ["Al", 0.785, 0.613, 0.5099], ["Al", 0.3468, 0.5315, 0.5072], ["O", 0.044, 0.601, 0.1503], ["O", 0.1713, 0.193, 0.1877], ["O", 0.4597, 0.8798, 0.1789], ["O", 0.4155, 0.1445, 0.0228], ["O", 0.786, 0.336, 0.6953], ["O", 0.8261, 0.7544, 0.4562], ["O", 0.1258, 0.7081, 0.8843], ["O", 0.2454, 0.1594, 0.44], ["Sc", 0.7126, 0.1103, 0.526], ["Sc", 0.285, 0.6371, 0.9212], ["O", 0.6878, 0.5487, 0.395], ["O", 0.6517, 0.9379, 0.5753], ["O", 0.2599, 0.8931, 0.6454], ["Al", 0.0444, 0.538, 0.3009], ["Al", 0.4358, 0.486, 0.153], ["O", 0.0746, 0.6334, 0.4196], ["Sc", 0.0123, 0.2788, 0.2645], ["O", 0.0653, 0.9367, 0.8051], ["O", 0.2429, 0.9478, 0.2774], ["O", 0.6026, 0.7847, 0.3642], ["Sc", 0.8205, 0.0776, 0.2257], ["Al", 0.7857, 0.2163, 0.8046], ["O", 0.431, 0.1478, 0.2828], ["O", 0.387, 0.7188, 0.7941], ["Al", 0.5874, 0.7837, 0.165], ["Al", 0.1082, 0.9347, 0.6473], ["Sc", 0.5386, 0.143, 0.8743], ["Sc", 0.5518, 0.6546, 0.7066], ["O", 0.899, 0.5113, 0.5574], ["Al", 0.4954, 0.4323, 0.869], ["O", 0.6128, 0.5369, 0.8352], ["O", 0.396, 0.617, 0.3835], ["Sc", 0.2981, 0.3009, 0.3033], ["Al", 0.5358, 0.8691, 0.4919], ["Al", 0.6894, 0.9376, 0.7292], ["O", 0.1431, 0.4217, 0.2539], ["Al", 0.3319, 0.048, 0.3648], ["O", 0.706, 0.4219, 0.1614], ["O", 0.0349, 0.7722, 0.6306], ["O", 0.9536, 0.5938, 0.7754], ["O", 0.546, 0.6232, 0.193], ["O", 0.1677, 0.052, 0.0082], ["O", 0.7088, 0.8907, 0.1824], ["O", 0.8229, 0.4991, 0.9479], ["O", 0.8846, 0.1398, 0.5675], ["O", 0.9856, 0.1042, 0.318], ["O", 0.7168, 0.6315, 0.6475], ["O", 0.211, 0.2499, 0.8977], ["O", 0.6042, 0.9945, 0.9751], ["O", 0.8863, 0.2451, 0.146], ["Sc", 0.519, 0.056, 0.1392], ["O", 0.112, 0.83, 0.1246], ["Sc", 0.0845, 0.125, 0.8402], ["Sc", 0.0876, 0.0139, 0.181], ["Sc", 0.0676, 0.5752, 0.6185], ["O", 0.4646, 0.398, 0.2862], ["O", 0.6199, 0.7514, 0.0094], ["Sc", 0.5839, 0.2707, 0.3363], ["Sc", 0.0018, 0.7975, 0.4433], ["O", 0.0491, 0.2772, 0.474], ["O", 0.4717, 0.4831, 0.6004], ["O", 0.6877, 0.1004, 0.7426], ["O", 0.6995, 0.2476, 0.9396], ["O", 0.9115, 0.7546, 0.9916], ["O", 0.1389, 0.4749, 0.9571], ["O", 0.9317, 0.1906, 0.848], ["O", 0.344, 0.4761, 0.843], ["Al", 0.4758, 0.3225, 0.6263], ["Al", 0.0203, 0.1135, 0.4827], ["O", 0.9317, 0.8438, 0.2776], ["O", 0.4231, 0.9808, 0.4766], ["Sc", 0.8736, 0.3277, 0.5266], ["O", 0.3227, 0.8116, 0.9984], ["Al", 0.5486, 0.6269, 0.3548], ["O", 0.5965, 0.8185, 0.776], ["Al", 0.2093, 0.3903, 0.8277], ["Al", 0.9558, 0.7459, 0.1504], ["Sc", 0.3412, 0.0647, 0.636], ["Al", 0.7821, 0.5136, 0.2635], ["O", 0.4341, 0.0194, 0.7864], ["O", 0.817, 0.8942, 0.8128], ["O", 0.5194, 0.3035, 0.7817], ["O", 0.3066, 0.5926, 0.1157], ["Al", 0.3261, 0.7529, 0.6482], ["Sc", 0.6714, 0.5683, 0.0269], ["O", 0.5187, 0.4576, 0.0223], ["Sc", 0.4832, 0.8648, 0.9003], ["Sc", 0.9561, 0.7826, 0.7966], ["O", 0.916, 0.4461, 0.3178]]}, "structure_after_r2scan": {"lattice_angstrom": [[11.13, 0.275, -0.05], [0.275, 10.881, -0.252], [-0.05, -0.252, 11.146]], "sites_fractional": [["Al", 0.7712, 0.8195, 0.3196], ["O", 0.3369, 0.245, 0.6344], ["O", 0.7675, 0.2469, 0.4033], ["O", 0.2731, 0.3939, 0.4556], ["O", 0.0748, 0.9505, 0.4938], ["O", 0.4618, 0.7506, 0.5741], ["Al", 0.183, 0.4926, 0.1093], ["Al", 0.2642, 0.2083, 0.0382], ["O", 0.5674, 0.2239, 0.5176], ["Sc", 0.7657, 0.8863, 0.0053], ["O", 0.3042, 0.3707, 0.1069], ["O", 0.2463, 0.6209, 0.6036], ["Sc", 0.9795, 0.5796, 0.9557], ["Sc", 0.3136, 0.7989, 0.173], ["Sc", 0.1783, 0.8911, 0.9377], ["O", 0.1392, 0.4007, 0.6789], ["O", 0.7427, 0.6752, 0.2107], ["Sc", 0.7953, 0.5049, 0.7562], ["O", 0.6613, 0.1732, 0.1902], ["O", 0.1407, 0.1054, 0.6611], ["Al", 0.7431, 0.2758, 0.0961], ["Al", 0.2006, 0.2922, 0.5523], ["O", 0.9208, 0.9653, 0.111], ["O", 0.7802, 0.9784, 0.3881], ["Al", 0.7791, 0.6, 0.5064], ["Al", 0.3449, 0.5272, 0.5074], ["O", 0.0472, 0.6165, 0.1407], ["O", 0.1783, 0.2048, 0.1856], ["O", 0.4692, 0.8816, 0.17], ["O", 0.4178, 0.1484, 0.0316], ["O", 0.7818, 0.3302, 0.6997], ["O", 0.819, 0.7369, 0.4518], ["O", 0.1288, 0.7199, 0.882], ["O", 0.2227, 0.1482, 0.4458], ["Sc", 0.7305, 0.0942, 0.528], ["Sc", 0.285, 0.6365, 0.9193], ["O", 0.6717, 0.5383, 0.3957], ["O", 0.6514, 0.933, 0.5781], ["O", 0.254, 0.8901, 0.6731], ["Al", 0.0312, 0.5616, 0.2909], ["Al", 0.4293, 0.4883, 0.1458], ["O", 0.0674, 0.63, 0.4288], ["Sc", 0.0093, 0.2915, 0.2716], ["O", 0.0566, 0.9486, 0.8071], ["O", 0.2558, 0.9554, 0.2708], ["O", 0.5888, 0.7849, 0.3652], ["Sc", 0.8293, 0.0717, 0.2452], ["Al", 0.78, 0.2174, 0.8124], ["O", 0.4304, 0.1494, 0.2969], ["O", 0.3918, 0.7103, 0.7946], ["Al", 0.598, 0.7736, 0.1719], ["Al", 0.1025, 0.9351, 0.6497], ["Sc", 0.5371, 0.1431, 0.8837], ["Sc", 0.5506, 0.6472, 0.7014], ["O", 0.8956, 0.4997, 0.5599], ["Al", 0.4932, 0.4322, 0.8586], ["O", 0.6118, 0.5298, 0.8295], ["O", 0.3869, 0.6116, 0.3881], ["Sc", 0.3023, 0.3111, 0.2892], ["Al", 0.5324, 0.8663, 0.4994], ["Al", 0.6864, 0.9324, 0.7324], ["O", 0.1331, 0.4347, 0.2491], ["Al", 0.3335, 0.051, 0.3731], ["O", 0.7059, 0.4277, 0.1487], ["O", 0.0263, 0.7785, 0.634], ["O", 0.9558, 0.5974, 0.7741], ["O", 0.5195, 0.6265, 0.1921], ["O", 0.1709, 0.0665, 0.0011], ["O", 0.7021, 0.9032, 0.1862], ["O", 0.8225, 0.5066, 0.9416], ["O", 0.9045, 0.1285, 0.5638], ["O", 0.0017, 0.1054, 0.3169], ["O", 0.7136, 0.6253, 0.6438], ["O", 0.217, 0.2524, 0.89], ["O", 0.6061, 0.9938, 0.9765], ["O", 0.8864, 0.2352, 0.155], ["Sc", 0.5255, 0.0537, 0.1461], ["O", 0.1338, 0.8469, 0.109], ["Sc", 0.0805, 0.1369, 0.8387], ["Sc", 0.1089, 0.031, 0.1778], ["Sc", 0.0639, 0.5745, 0.6131], ["O", 0.4668, 0.395, 0.273], ["O", 0.6241, 0.7481, 0.0104], ["Sc", 0.5881, 0.2718, 0.3463], ["Sc", 0.9887, 0.7982, 0.451], ["O", 0.0468, 0.2869, 0.4728], ["O", 0.4692, 0.4738, 0.5995], ["O", 0.6934, 0.0966, 0.7465], ["O", 0.6952, 0.2445, 0.9484], ["O", 0.9098, 0.7537, 0.993], ["O", 0.1414, 0.4819, 0.9514], ["O", 0.9274, 0.2074, 0.8592], ["O", 0.3417, 0.4741, 0.8323], ["Al", 0.4789, 0.3114, 0.6242], ["Al", 0.0509, 0.1116, 0.4772], ["O", 0.9368, 0.8018, 0.2771], ["O", 0.4155, 0.9813, 0.4894], ["Sc", 0.8748, 0.3124, 0.538], ["O", 0.3338, 0.8122, 0.9916], ["Al", 0.5341, 0.6283, 0.3531], ["O", 0.5974, 0.8139, 0.7746], ["Al", 0.2104, 0.3924, 0.8221], ["Al", 0.9861, 0.7976, 0.1293], ["Sc", 0.3334, 0.0589, 0.65], ["Al", 0.7617, 0.5241, 0.2605], ["O", 0.4349, 0.0196, 0.7947], ["O", 0.8097, 0.8895, 0.8234], ["O", 0.5193, 0.2941, 0.7784], ["O", 0.2988, 0.6026, 0.1118], ["Al", 0.3249, 0.7481, 0.6546], ["Sc", 0.6629, 0.5599, 0.015], ["O", 0.5081, 0.461, 0.0118], ["Sc", 0.4891, 0.8607, 0.9037], ["Sc", 0.9602, 0.7888, 0.8021], ["O", 0.9057, 0.4715, 0.3]]}, "run_times": ["r²SCAN and HSE06 on the channel's crystal in our DFT code (8 atoms): 46 s on 16 vCPUs (Intel Xeon).", "melt and quench of the insulator on the channel with PET-MAD, 10 runs (245 atoms): 588 to 1,411 s each on 16 vCPUs (AMD EPYC, Intel Xeon).", "r²SCAN relaxation of the stack in our DFT code, 10 runs (245 atoms): 208 to 776 s each on 16 vCPUs (AMD EPYC, Intel Xeon).", "melt, quench and vibrations of the glass with PET-MAD, on its energy's gradient, 6 runs (115 atoms): 4,262 to 4,514 s each on 4 vCPUs (AMD EPYC).", "r²SCAN relaxation of the glass in our DFT code, 6 runs (115 atoms): 136 to 219 s each on 16 vCPUs (AMD EPYC, Intel Xeon).", "levels of the glass in our DFT code, once with HSE06 and twice with dielectric-dependent PBE0, 6 runs (115 atoms): 196 to 731 s each on 16 vCPUs (AMD EPYC, Intel Xeon)."]}